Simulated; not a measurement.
{"formula": "Rb2SnAs2", "space_group": "Ibam", "property": "lattice thermal conductivity", "of": {"temperature_K": 300}, "method": {"name": "the phonons' Boltzmann equation with three-phonon, four-phonon and isotope scattering, and wave-like tunnelling between branches, on forces from r²SCAN+rVV10", "program": "The DFT code, phono3py 4.13 and FourPhonon 1.3, with our own scripts for the force constants", "known_error": "In our test of r²SCAN near 300 K on 44 crystals that are bonded in three dimensions, it lay typically 13% above single crystals' measured values and 50% above polycrystals', and one in ten was off by a factor of 2."}, "notes": ["The conductivity is a mean over directions, for the perfect lattice as it is at 0 K, whether or not that survives to this temperature.", "The force constants were fitted to the forces in 128 randomly displaced supercells, with Born charges found by perturbation theory with r²SCAN.", "The strongest bonds set the cubic forces' share, which says little of a loosely held atom.", "The carriers' medians are weighted by the heat that each mode carries, and that of the free path needn't be the product of the other two. These medians follow whichever modes still carry the heat, so more scattering can raise them.", "The carriers' speed along a direction is only its part that way, and the figures that name no direction are of the mean.", "Branches are counted from the lowest at each wavevector.", "The phonons' mesh has 990 wavevectors, and a listed mode's share of the heat is that of all its equivalent wavevectors together. The modes nearest Γ also stand for the longer waves that the mesh misses, so their shares, and those of the lowest frequencies, depend on the mesh.", "Tunnelling between branches is in the conductivity, and is left out of the shares of the heat and of the medians.", "Wavevectors q are in the reciprocal axes of the conventional cell. After ≡ comes the shortest equivalent one.", "The values leave out spin–orbit coupling.", "The remaining notes are on the crystal's structure and ground state.", "The gap in r²SCAN+rVV10 is typically 20 to 30% too narrow, by our tests."], "caution": "Some of these results are doubtful; see the notes after them.", "structure": {"cell": {"a": 7.422, "b": 14.014, "c": 6.904}, "sites": [["Rb", "8j", 0.1599, 0.3548, 0], ["Sn", "4a", 0, 0, 0.25], ["As", "8j", 0.1826, 0.104, 0]], "relaxed_in": "r²SCAN+rVV10", "starting_structure": "a measured one from the Crystallography Open Database"}, "values": {"conductivity_W_per_m_K": 0.88, "conductivity_by_axis_W_per_m_K": {"a": 0.68, "b": 0.58, "c": 1.4}, "isotopically_pure_conductivity_W_per_m_K": 0.88, "conductivity_in_100_nm_grains_W_per_m_K": 0.74, "conductivity_by_axis_within_one_100_nm_grain_W_per_m_K": {"a": 0.56, "b": 0.49, "c": 1.2}, "frequency_below_which_heat_is_carried_in_100_nm_grains_cm-1": {"50%": 35, "90%": 191}, "percent_of_heat_by_the_lowest_three_branches_in_100_nm_grains": 54, "lattice_thermal_diffusivity_mm2_per_s": 0.78, "isochoric_heat_capacity_MJ_per_m3_K": 1.12, "heat_carriers": {"median_free_path_nm": 8.8, "median_speed_km_per_s": 1.6, "median_lifetime_ps": 5.0, "percent_of_heat_capacity_that_carries_half_the_heat": 2.0}, "heat_carriers_along_the_best_direction": {"median_speed_km_per_s": 1.8, "median_lifetime_ps": 3.3, "percent_of_heat_capacity_that_carries_half_the_heat": 1.7}, "heat_carriers_along_the_worst_direction": {"median_speed_km_per_s": 0.98, "median_lifetime_ps": 5.7, "percent_of_heat_capacity_that_carries_half_the_heat": 0.54}, "frequency_below_which_heat_is_carried_cm-1": {"50%": 30, "90%": 182}, "percent_of_heat_by_frequency_cm-1": {"0 to 25": 43, "25 to 50": 21, "50 to 75": 9, "75 to 100": 5, "100 to 125": 6, "125 to 150": 4, "150 to 175": 1, "175 to 200": 3, "200 to 225": 7, "over 225": 1}, "percent_of_heat_by_branch": {"1": 19, "2": 23, "3": 18, "4": 1, "5": 1, "6": 1, "7 to 30": 36}, "modes_that_carry_the_most_heat": [{"branch": 3, "at": "q = (0, 0, 1/11)", "equivalent_wavevectors": 2, "frequency_cm-1": 16, "speed_km_per_s": 3.5, "lifetime_ps": 34, "percent_of_heat": 2.2}, {"branch": 3, "at": "q = (0, 1/5, 1/11)", "equivalent_wavevectors": 4, "frequency_cm-1": 17, "speed_km_per_s": 2.8, "lifetime_ps": 27, "percent_of_heat": 2.0}, {"branch": 2, "at": "q = (1/9, 1/5, 1/11)", "equivalent_wavevectors": 8, "frequency_cm-1": 16, "speed_km_per_s": 2.1, "lifetime_ps": 21, "percent_of_heat": 1.6}, {"branch": 3, "at": "q = (1/9, 0, 1/11)", "equivalent_wavevectors": 4, "frequency_cm-1": 19, "speed_km_per_s": 3.0, "lifetime_ps": 18, "percent_of_heat": 1.5}, {"branch": 3, "at": "q = (1/9, 1/5, 1/11)", "equivalent_wavevectors": 8, "frequency_cm-1": 21, "speed_km_per_s": 2.5, "lifetime_ps": 14, "percent_of_heat": 1.4}, {"branch": 1, "at": "q = (1/9, 0, 0)", "equivalent_wavevectors": 2, "frequency_cm-1": 7, "speed_km_per_s": 1.4, "lifetime_ps": 120, "percent_of_heat": 1.4}, {"branch": 2, "at": "q = (0, 1/5, 0)", "equivalent_wavevectors": 2, "frequency_cm-1": 6, "speed_km_per_s": 1.2, "lifetime_ps": 160, "percent_of_heat": 1.3}, {"branch": 3, "at": "q = (0, 1/5, 0)", "equivalent_wavevectors": 2, "frequency_cm-1": 15, "speed_km_per_s": 3.0, "lifetime_ps": 26, "percent_of_heat": 1.3}], "heat_capacity_weighted_anharmonic_linewidth_percent_of_frequency": 3.8, "cubic_forces_at_classical_thermal_displacements_percent_of_harmonic": 22, "four_phonon_percent_of_heat_carrying_phonons_scattering": 15, "tunnelling_percent_of_conductivity": 12}, "ground_state": {"method": "r²SCAN+rVV10", "program": "dft", "energy_above_hull_meV_per_atom": 0, "magnetic_order": "none"}, "notes_on_the_results": {"notes": ["The conductivity would be 18% higher without four-phonon scattering, and 1% lower in the relaxation-time approximation.", "Our own correction for the longest sound waves, which phono3py's mesh samples poorly, gives 8% of the conductivity.", "The grains' walls are taken to scatter every phonon. The conductivity in grains includes 0.11 W/(m K) of tunnelling, which was calculated again with the walls' scattering added to the modes' widths. The values by axis within one grain include tunnelling.", "Tunnelling isn't calculated again for the mean values without four-phonon scattering and with one isotope of each element, but is held at 0.11 W/(m K).", "By the fitted force constants, the lowest optical mode at Γ is 44 cm⁻¹, moving the atoms mostly along c, with 96% of its kinetic energy on Rb; and the lowest mode of the waves that double the cell, at the zone-boundary point q = (0, 0, 1) ≡ (0, 1, 0), is 9 cm⁻¹, moving the atoms mostly along c, with 37% of its kinetic energy on As, 34% on Rb and 29% on Sn. Under 40 cm⁻¹ the fit can be off by tens of cm⁻¹, and can hide a weak instability. A mode can be low because its atoms are heavy, so these shares needn't show which atom is held most loosely.", "In its harmonic spectrum, by frozen waves, a mode at Γ or on the zone's boundary is too soft, beside the calculation's noise, to be sure of its frequency or that it's real."]}, "run_times": {"this_property": ["Drawing of randomly displaced supercells: 2 s on 4 vCPUs (AMD EPYC).", "r²SCAN+rVV10 single point, 130 runs: from 6 s (30 atoms, 2×2×2 k-mesh) to 24 s (50 atoms, 6 k-points) on 16 vCPUs (AMD EPYC), summing to 29 min.", "r²SCAN+rVV10 single point, 2 runs (30 atoms, 4 k-points): 21 to 22 s each on 4 vCPUs (AMD EPYC).", "r²SCAN DFPT permittivity and Born charges with their ground state (10 atoms, 72 k-points, further k-points of its own for the field's response): 3.4 min on 4 vCPUs (Intel Xeon 6975P-C).", "phono3py and FourPhonon, phonon Boltzmann transport with three-phonon scattering and randomly sampled four-phonon processes, after a fit of force constants to given forces (10 atoms, 990 three-phonon q-points): 3.9 min on 16 vCPUs (AMD EPYC).", "Together these used 9.0 vCPU-hours."]}}